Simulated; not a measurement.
{"formula": "SrCo5As3", "space_group": "Cmcm", "property": "relaxed structure and formation energy", "method": {"name": "r²SCAN", "program": "dft", "known_error": "On magnetic metals in our tests, it missed measured formation enthalpies by 0.08 eV per atom and volumes by 2% on average. Its competing phases and elements may have used any of our builds. Put on one zero, their energies agreed within 0.13 meV per atom in nine of ten, but about one magnetic run in fifty ended in another state."}, "notes": ["A learned potential took the relaxation's first steps, and DFT finished it. No distortion of lower symmetry was looked for, except any that an order of spins or orbitals brings, so the crystal may be unstable against one.", "The hull is built from a list of measured and predicted phases of these elements, in the same method. Most of those were relaxed by a learned potential and then loosely by DFT, which in a few left the potential's cell as it was.", "In our tests the cohesive energies of 22 transition metals missed by 0.4 eV per atom on average, and a compound carries its elements' errors in proportion.", "The states at the Fermi level are averaged over about 0.1 eV.", "A label such as Co1 counts that element's sites, in the structure's order.", "Our list of phases has no other structure of this formula, so none was compared.", "r²SCAN puts the magnetic metals Cr, Fe and Co too low in energy beside many of their compounds, so one that has been made can seem unstable, most of all where that element is among its competing phases. In our tests, the formation energies of CoSb, Co₂P, Zr₂Co, HfCo₂, FeGe, FeSi and Cr₃Si lay about 0.1 to 0.2 eV per atom above measured ones, but those of Pt's alloys with Cr or Fe (CrPt₃, FePt, FePt₃ and Fe₃Pt) lay about as far below.", "r²SCAN can give a metal moments that are too large, or that the real one lacks, and can choose the wrong order."], "caution": "Some of these results are doubtful; see the notes after them.", "structure": {"cell": {"a": 3.828, "b": 12.138, "c": 11.668}, "sites": [["Sr", "4c", 0, 0.1693, 0.25], ["Co", "4a", 0, 0, 0], ["Co", "8f", 0, 0.1884, 0.561], ["Co", "8f", 0, 0.4519, 0.1477], ["As", "4c", 0, 0.8848, 0.25], ["As", "8f", 0, 0.3762, 0.5428]], "relaxed_in": "r²SCAN", "before_relaxation": {"source": "a calculated one from the Alexandria database", "space_group": "Cmcm", "cell": {"a": 3.757, "b": 12.054, "c": 11.829}, "sites": [["Sr", "4c", 0, 0.1669, 0.25], ["Co", "4a", 0, 0, 0], ["Co", "8f", 0, 0.1927, 0.565], ["Co", "8f", 0, 0.446, 0.1414], ["As", "4c", 0, 0.8948, 0.25], ["As", "8f", 0, 0.3799, 0.5421]]}}, "values": {"formation_energy_eV_per_atom": -0.322, "energy_above_hull_meV_per_atom": 62, "cohesive_energy_eV_per_atom": 4.1, "band_gap_eV": 0.0, "states_at_fermi_level_per_eV_per_atom": 0.43, "unenhanced_sommerfeld_coefficient_mJ_per_K2_per_mol_of_atoms": 1.02, "density_g_per_cm3": 7.44, "volume_Å3_per_atom": 15.06, "magnetic_order": "antiferromagnetic", "kind_of_order_is_decided_in_this_method": true, "net_moment_μB_per_formula_unit": 0.0, "dimensions_of_bonding": 3, "is_polar": false, "nearest_neighbours_Å": {"Co–As": 2.29, "Co–Co": 2.39, "Sr–As": 3.13}, "neighbours": {"Sr": "7 As (4 at 3.13, 2 at 3.24 and 1 at 3.45 Å) and 14 Co at 3.39 to 3.64 Å", "Co1": "6 Co (2 at 2.39 and 4 at 2.64 Å) and 4 As at 2.48 Å [2 more As at 3.23 Å]", "Co2": "4 As (1 at 2.29, 1 at 2.38 and 2 at 2.40 Å) and 5 Co (1 at 2.39, 2 at 2.75 and 2 at 2.82 Å) [CoAs₄ tetrahedron, angles 106 to 117°]", "Co3": "5 Co (1 at 2.39, 2 at 2.64 and 2 at 2.75 Å) and 4 As (2 at 2.40, 1 at 2.41 and 1 at 2.42 Å)", "As1": "6 Co (2 at 2.38 and 4 at 2.40 Å) and 3 Sr (2 at 3.24 and 1 at 3.45 Å)", "As2": "7 Co at 2.29 to 2.48 Å and 2 Sr at 3.13 Å"}, "shortest_distances_of_other_pairs_Å": {"Sr–Sr": 3.83}, "lowest_mixture_of_other_formulas": [{"formula": "SrCo2As2", "space_group": "I4/mmm", "share_of_atoms": 0.556, "formation_energy_eV_per_atom": -0.608, "structure_is_from": "the Materials Project"}, {"formula": "Co", "share_of_atoms": 0.278}, {"formula": "CoAs2", "space_group": "P2_1/c", "share_of_atoms": 0.167, "formation_energy_eV_per_atom": -0.277, "structure_is_from": "the Materials Project"}], "energy_above_that_mixture_meV_per_atom": 62}, "notes_on_the_results": {"notes": ["Through its 7 As, Sr shares faces with 2 Sr, edges with 14 Co, and corners with 4 Sr and 18 Co. Through its 4 As, Co1 shares edges with 2 Sr and 8 Co, and corners with 4 Sr and 8 Co (Co–As–Co 128 to 135°). Through its 4 As, Co2 shares edges with 3 Sr and 5 Co, and corners with 3 Sr and 13 Co (Co–As–Co 106 to 144°). Through its 4 As, Co3 shares edges with 3 Sr and 6 Co, and corners with 4 Sr and 10 Co (Co–As–Co 106 to 144°).", "The formation energy is relative to fcc Sr (ferromagnetic in r²SCAN, unlike the real metal; the moments lower that metal by about 8 meV per Sr atom), ferromagnetic fcc Co (lower in r²SCAN than its usual form) and black As (not its usual form).", "The relaxed crystal is itself among the listed phases, one built by analogy with a form of SrNi₅As₃.", "In its magnetic order, a distortion strains the crystal by up to 1.3% and shifts atoms by up to 0.05 Å, which is averaged out in the structure that is given."]}, "run_times": {"relaxation_and_ground_state": ["The learned potential PET-OMat, first guess at the structure, which DFT may not use (18 atoms): 10 s on 4 vCPUs (AMD EPYC).", "r²SCAN single point, 2 runs (18 atoms): 41 s (180 k-points, light settings) and 89 s (40 k-points, spin-polarised) on 4 vCPUs (Intel Xeon).", "r²SCAN single point, 89 runs (spin-polarised): from 10 s (18 atoms, 108 k-points, light settings) to 2.9 min (18 atoms, 180 k-points, light settings) on 16 vCPUs, summing to 89 min.", "r²SCAN relaxation, 8 runs: from 19 s (18 atoms, 180 k-points, 7 steps) to 4.7 min (36 atoms, 90 k-points, spin-polarised, 13 steps) on 16 vCPUs, summing to 14 min.", "r²SCAN single point, 3 runs (18 atoms, 180 k-points, spin-polarised, light settings): 14 to 19 min each on 16 vCPUs, summing to 47 min.", "r²SCAN single point with band energies (36 atoms, 240 k-points, bands at 150 k-points, spin-polarised): 9.7 min on 16 vCPUs (Intel Xeon).", "Together these used 43 vCPU-hours."]}}